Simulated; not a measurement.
{"formula": "ScPdAuIn", "space_group": "F-43m", "property": "orbital make-up of the electronic states", "method": {"name": "r²SCAN, with Löwdin's projections of the states", "program": "our DFT code", "known_error": "In our tests on 61 crystals, our DFT code and VASP agreed within 0.05 eV on a centre and 1 point on a share nine times in ten, but another choice of orbitals often changes a share by 10 to 60% of itself, and typically moves a centre by 0.1 eV, or by 0.3 for an early metal's d and 0.7 for a metal's p."}, "notes": ["Our DFT code projects the states on free atoms' orbitals, made orthogonal by Löwdin's method, and our own script averages over energy, so counts and shares are approximate.", "A shell's centre is the mean energy of the middle 80% of its filled states, over all its element's atoms, and its marks are the means around their 10% and 90% points. Its count includes its share of the bonds, so a formally empty shell has one too.", "Energies are from the Fermi level, and states are counted down to −12 eV, or −17 for Sc 3d, In 5s and In 5p. A shell may have gaps between its marks, so its centre is a mean and needn't be a level. Weight in a distant band can pull a mark far out, and the centre too.", "Densities of states are of both spins, and are converged to about 5%, except beside narrow peaks and in dips. Those at the Fermi level are averaged over about 0.1 eV, so beside a steep edge they take in its tail.", "The rest of the states lies in shells that aren't named, such as most elements' outer s, or in no orbital, as between the atoms. Most metals' empty p shells aren't projected on, so their neighbours' counts and shares take in part of that weight.", "The d shell of Sc is wide enough to take in part of the neighbours' states, so its weight in the filled states and at the Fermi level can be too high.", "These states are calculated without spin–orbit coupling, which would split Au 5d and In 5p."], "values": {"filled_shells": {"Sc 3d": {"electrons_per_atom": 1.8, "centre_eV": -2.54, "lower_mark_eV": -6.0, "upper_mark_eV": -0.2}, "Pd 4d": {"electrons_per_atom": 9.4, "centre_eV": -3.14, "lower_mark_eV": -4.5, "upper_mark_eV": -2.0}, "Au 5d": {"electrons_per_atom": 9.6, "centre_eV": -5.31, "lower_mark_eV": -6.0, "upper_mark_eV": -3.8}, "In 5s": {"electrons_per_atom": 1.2, "centre_eV": -6.36, "lower_mark_eV": -8.4, "upper_mark_eV": -1.7}, "In 5p": {"electrons_per_atom": 2.6, "centre_eV": -3.25, "lower_mark_eV": -6.2, "upper_mark_eV": -0.5}}, "states_at_the_fermi_level_per_eV_per_atom": 0.48, "mean_states_per_eV_per_atom_in_ranges_from_the_fermi_level": {"−1.5 to 0 eV": 0.47, "−0.3 to 0 eV": 0.46, "0 to 0.3 eV": 0.51, "0 to 1.5 eV": 0.4}, "shares_at_the_fermi_level_percent": {"Sc 3d": 43, "In 5p": 25, "Pd 4d": 13, "Au 5d": 5, "In 5s": 2, "the rest": 12}, "states_at_the_fermi_level_per_eV_per_atom_of_its_element": {"Sc 3d": 0.82, "Pd 4d": 0.24, "Au 5d": 0.1, "In 5s": 0.043, "In 5p": 0.48}}, "structure": {"cell": {"a": 6.634}, "sites": [["Sc", "4a", 0, 0, 0], ["Pd", "4c", 0.25, 0.25, 0.25], ["Au", "4d", 0.75, 0.75, 0.75], ["In", "4b", 0.5, 0.5, 0.5]], "relaxed_in": "r²SCAN", "starting_structure": "a calculated one from the Open Quantum Materials Database"}, "ground_state": {"method": "r²SCAN", "program": "our DFT code", "energy_above_hull_meV_per_atom": 33, "magnetic_order": "none"}, "notes_on_the_results": {"notes": ["Within 1.5 eV of the Fermi level the density of states, per eV and atom and averaged over about 0.1 eV, is highest (0.61) at the lower end of that range. Within 1.5 eV of the Fermi level it is lowest (0.27) at +0.95 eV."]}, "run_times": {"this_property": ["Our DFT code, r²SCAN single point with density of states (4 atoms, 9×9×9 k-mesh, 17×17×17 k-mesh for the density of states): 19 s on 4 vCPUs (AMD EPYC)."]}}